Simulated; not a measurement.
{"formula": "LuAlSi", "space_group": "Cmcm", "property": "optical response and colour of a metal", "method": {"name": "r²SCAN", "program": "dft", "known_error": "In our tests on 21 metals, its reflectance near 633 nm missed the measured one by 4 percentage points in the median, but by 19 to 28 in copper, TiN and AuAl₂, and in an earlier test by 38 in VN."}, "notes": ["The spectrum is that of independent particles, without local fields or spin–orbit coupling. The free electrons' damping isn't calculated, but taken as 0.1 eV. The transitions between bands are smeared by 0.1 eV, and their lifetimes, which would smooth peaks and dips, are left out.", "A reflectance is a flat surface's at normal incidence, and the colour is that of its mirror reflection in daylight. They and ε are means over polarisations. The film is free-standing and has that mean ε, and the sunlight is AM1.5G. The sphere is far smaller than the wavelength, and a value for a range is a mean over photon energy. The dip is the lowest clear local minimum from 390 to 750 nm, and its place is only rough.", "The lowest plasmon is taken as the first energy at which ε₁ rises through zero with an ε₂ under 2, or under 5 if that zero is sharp. The strongest peak of energy loss can lie far higher. Over 8 eV ε₁ often grazes zero, so the plasmon can be many eV wide, and another zero could have counted. Its energy hasn't been tested against measurement."], "structure": {"cell": {"a": 3.941, "b": 9.996, "c": 5.586}, "sites": [["Lu", "4c", 0, 0.305, 0.25], ["Al", "4a", 0, 0, 0], ["Si", "4c", 0, 0.6019, 0.25]], "relaxed_in": "r²SCAN", "starting_structure": "a calculated one from the Materials Project"}, "values": {"unscreened_plasma_energy_of_free_electrons_eV": 4.51, "least_unscreened_plasma_energy_over_polarisations_eV": 3.39, "polarisation_of_plasmon_and_onset": "along a", "lowest_plasmon_eV": 16.36, "interband_onset_eV": null, "reflectance_percent": {"450 nm": 54, "550 nm": 52, "633 nm": 56, "650 nm": 56}, "permittivity_at_633_nm": {"ε1": 5.2, "ε2": 26}, "dip_in_reflectance": {"wavelength_nm": 540, "reflectance_percent": 52}, "interband_ε2": {"0.5 eV": 18, "0.75 eV": 19, "1 eV": 29, "1.25 eV": 27, "1.5 eV": 25, "2 eV": 25, "3 eV": 21, "5 eV": 11}, "colour_CIELAB": {"L*": 78, "a*": 2, "b*": -1, "C*": 2}, "sunlight_absorbed_by_an_opaque_piece_percent": 44, "daylight_through_a_10_nm_film_percent": 20, "width_of_hyperbolic_range_eV": 0.0, "absorption_of_a_small_sphere_in_water_um2_per_um3": {"400 to 700 nm": 11, "700 to 1350 nm": 4.2}, "mean_interband_ε2_from_800_to_2500_nm": 24}, "ground_state": {"method": "r²SCAN", "program": "dft", "energy_above_hull_meV_per_atom": 0, "magnetic_order": "none"}, "notes_on_the_results": {"notes": ["The free electrons' plasma energy is 4.51 eV (5.4 along a, 3.4 along b and 4.6 along c). The plasmon is given for light polarised along a, where the crystal conducts best. That polarisation's ε₁ first rises through zero at 0.88 eV, but with an ε₂ of 32 that is too damped to count as a plasmon. The lowest zero that is sharp, or has little loss, is the plasmon at 16.36 eV.", "Up to 8 eV, the mean ε₂ of the transitions between bands has a local peak of 29 at 1.1 eV. For light polarised along a, the ε₂ of the transitions between bands is already over 1 at 0.3 eV, the lowest energy that is looked at, so no onset is given. A clear window, in which it stays under 1 just above the plasmon, is looked for only where the plasmon lies under 5 eV.", "At 633 nm, by axis, ε is −4.9 + 24i along a, 11 + 21i along b and 9.7 + 32i along c. Depending on the polarisation, it reflects 61% along a, 50% along b and 57% along c, a contrast of 11 points.", "The absorption of a small sphere of it in water has no strong, clear peak between 0.5 and 5 eV, but rises to 47 μm² per μm³ by 5 eV. The sphere's plasmon needs ε₁ near −3.5 and a small ε₂.", "From 1.63 eV to 3.29 eV, ε₁ is negative for one polarisation and positive for another, and that is the widest of several such stretches. But to count as hyperbolic it has to be larger in size than ε₂ in both, and no such range is 0.05 eV wide. Within that stretch it comes nearest at 1.92 eV, where ε is −5.1 + 25i along a, 11 + 21i along b and 13 + 31i along c."]}, "run_times": {"this_property": ["r²SCAN single point with independent-particle optics (6 atoms, 600 k-points, 43 empty bands): 7.4 min on 4 vCPUs (AMD EPYC)."]}}